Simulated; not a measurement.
{"material": "amorphous Si₇₆Y₂₄ oxynitride with 69% N", "family": "silicate glasses and oxynitrides", "design": {"base": "Si", "second": "Y", "second_percent": 24, "third": null, "third_percent": 0, "fourth": null, "fourth_percent": 0, "nitrogen": 69}, "nominal_atomic_percent": {"N": 40.22, "O": 18.07, "Si": 31.7, "Y": 10.01}, "method": "One cell of this glass, which learned potentials quenched from the melt and DFT then relaxed. One cell's values scatter about the glass's. Springs kept the hot anions from pairing. So fast a quench leaves more disorder than a real glass has, and the composition may really crystallise or unmix. VASP then calculated the cells in r²SCAN+rVV10 at one k-point, without spin. A cell counts as relaxed if no force is over 0.15 eV/Å. A learned potential proposes how the ions follow a strain or a field, and directions in which it slides are pinned. That can leave one cell's modulus a fifth too high. The moduli are Voigt's averages, an upper bound. Neighbours are counted within 1.32 times the cation's usual distance to its three nearest anions, and their means are over the cations. The mean bond length averages each kind of bond's median. The formation energy is from the elements' crystals and molecules, whose runs had their own cutoff and k-meshes, with no correction. The electrons' responses are plain r²SCAN's. The spectrum is of independent electrons on a finer mesh, with the empty bands raised by HSE06's shift. Tauc's line is fitted where α is 30,000 to 200,000 per cm, and no gap is given where it ends well below the cells' lowest transitions. The index is at 633 nm, from ε∞ in a finite field, with that spectrum's dispersion.", "check_against_measurements": {"summary": "Against measurements on dense films and bulk glasses of oxides and oxynitrides, this method's mean error, and its root-mean-square error in a change, were: density 1% low and 5% (45 cases); Young's modulus 18% low and 21% (29 cases); index 1% high and 3% (34 cases); dielectric constant κ 3% low and 37% (76 cases); Tauc gap 13% low and 23% (31 cases, and 1 with no value). Over amorphous materials of all sorts, they were 1% high and 2% for 50 bond lengths, and 1% high and 13% for 53 coordination numbers. No formation energy or thermal conductivity was compared.", "properties": {"density": {"bar": "met", "least_change_taken_as_resolved": "12%"}, "Young's modulus": {"bar": "missed, with an error in a change of 21% (23% among films), against a bar of 11% and 64% for predicting no change", "least_change_taken_as_resolved": "26%"}, "refractive index": {"bar": "missed, with an error in a change of 4.1% among films, against a bar of 3.5% and 19% for predicting no change", "least_change_taken_as_resolved": "7%"}, "dielectric constant κ": {"bar": "missed, with an error in a change of 37% (45% among films), against a bar of 15% and 90% for predicting no change", "least_change_taken_as_resolved": "45%"}, "Tauc gap": {"bar": "missed, with an error in a change of 23%, against a bar of 9% and 39% for predicting no change", "least_change_taken_as_resolved": "26%"}, "mean bond length": {"bar": "missed, with an error in a change of 2.7% among films, against a bar of 2% and 22% for predicting no change", "least_change_taken_as_resolved": "4%"}, "mean coordination number": {"bar": "missed, with an error in a change of 13% (15% among films), against a bar of 10% and 69% for predicting no change", "least_change_taken_as_resolved": "17%"}}}, "atoms_in_the_cell": {"N": 40, "O": 17, "Si": 31, "Y": 10}, "density_g_per_cm3": 3.672, "youngs_modulus_gpa": 167.655, "mean_coordination": 4.659, "mean_bond_length_angstrom": 1.967, "formation_energy_ev_per_atom": -1.837, "static_dielectric_constant": 10.936, "refractive_index": 2.02, "tauc_gap_ev": 4.393, "bulk_modulus_gpa": 131.064, "shear_modulus_gpa": 65.144, "electronic_dielectric_constant": 3.952, "hse06_gap_between_levels_at_gamma_ev": 3.645, "failures": [], "structure_from_the_learned_potential": {"cubic_cell_side_angstrom": 10.547, "positions_angstrom": {"N": [[0.504, 7.863, 5.099], [2.587, 10.106, 0.737], [8.679, 9.06, 1.496], [7.101, 4.194, 0.556], [1.998, 4.609, 8.132], [8.865, 6.434, 0.251], [3.893, 1.478, 9.779], [10.481, 0.096, 10.532], [0.625, 9.878, 2.677], [5.663, 6.646, 4.546], [0.099, 3.187, 3.646], [0.374, 10.544, 6.302], [4.916, 5.194, 2.67], [5.442, 6.165, 9.866], [6.104, 3.191, 9.133], [9.105, 1.302, 2.35], [10.201, 7.161, 2.672], [4.69, 9.286, 9.35], [0.151, 2.341, 8.568], [7.627, 6.077, 2.656], [9.197, 9.458, 4.505], [2.253, 3.387, 5.443], [4.228, 3.1, 7.407], [10.368, 4.429, 6.376], [7.142, 4.41, 4.695], [4.571, 1.742, 5.056], [5.467, 8.012, 2.314], [3.984, 4.328, 0.29], [2.849, 6.855, 9.337], [8.022, 6.873, 5.76], [2.889, 7.148, 3.763], [8.754, 4.342, 8.718], [5.513, 10.404, 1.06], [8.37, 1.901, 10.187], [5.749, 0.797, 7.626], [4.854, 2.42, 2.327], [3.769, 10.236, 3.25], [2.72, 9.07, 5.918], [2.297, 1.563, 3.202], [1.96, 9.379, 8.594]], "O": [[7.89, 6.986, 8.494], [0.358, 2.531, 0.711], [1.31, 5.15, 0.089], [7.337, 9.672, 9.425], [6.612, 8.905, 7.058], [6.132, 5.118, 6.991], [9.311, 4.216, 1.875], [6.236, 10.083, 3.789], [3.429, 6.854, 1.354], [2.53, 4.082, 2.679], [10.546, 6.461, 8.664], [2.23, 6.1, 6.113], [8.644, 2.422, 6.579], [0.572, 8.135, 0.291], [4.258, 7.745, 7.338], [2.807, 0.934, 6.896], [9.294, 8.711, 7.254]], "Si": [[6.676, 5.853, 5.682], [9.772, 10.404, 1.608], [10.013, 1.647, 9.943], [4.425, 6.867, 3.106], [2.229, 10.497, 2.431], [2.21, 7.593, 5.244], [1.869, 10.131, 6.952], [6.36, 5.329, 3.478], [6.164, 9.896, 8.391], [10.021, 2.75, 2.096], [4.034, 1.451, 3.465], [7.739, 3.334, 9.67], [5.2, 9.641, 2.545], [9.707, 3.332, 7.537], [1.48, 4.62, 6.497], [4.101, 3.884, 2.006], [9.046, 6.003, 9.103], [1.425, 5.849, 9.17], [3.431, 8.354, 8.584], [10.126, 9.105, 5.933], [1.258, 9.576, 10.217], [3.88, 6.135, 10.546], [5.645, 4.502, 10.216], [1.762, 3.046, 3.799], [3.396, 2.302, 6.184], [4.914, 2.01, 8.558], [4.147, 10.528, 10.527], [10.474, 8.585, 3.627], [9.696, 7.734, 1.099], [7.933, 7.871, 7.127], [8.19, 5.265, 1.329]], "Y": [[4.094, 5.608, 7.543], [9.754, 1.212, 4.861], [4.756, 9.98, 5.694], [9.355, 5.251, 4.465], [6.896, 1.569, 1.389], [6.597, 8.177, 0.198], [2.116, 2.996, 9.726], [7.464, 8.172, 3.689], [1.583, 6.118, 2.116], [6.399, 2.896, 6.344]]}}, "structure_relaxed_by_dft": {"cubic_cell_side_angstrom": 10.543, "positions_angstrom": {"N": [[0.491, 7.856, 5.118], [2.593, 10.085, 0.748], [8.677, 9.055, 1.505], [7.096, 4.197, 0.548], [1.986, 4.621, 8.121], [8.865, 6.43, 0.254], [3.899, 1.473, 9.787], [10.48, 0.087, 10.528], [0.632, 9.866, 2.681], [5.654, 6.654, 4.543], [0.103, 3.197, 3.633], [0.377, 0.005, 6.31], [4.893, 5.181, 2.692], [5.439, 6.166, 9.855], [6.107, 3.193, 9.109], [9.111, 1.304, 2.35], [10.188, 7.154, 2.694], [4.689, 9.28, 9.34], [0.155, 2.35, 8.559], [7.617, 6.072, 2.653], [9.199, 9.468, 4.513], [2.251, 3.378, 5.437], [4.193, 3.097, 7.431], [10.361, 4.421, 6.361], [7.14, 4.417, 4.7], [4.587, 1.753, 5.064], [5.46, 8.001, 2.302], [3.987, 4.326, 0.283], [2.839, 6.855, 9.328], [8.02, 6.877, 5.768], [2.859, 7.164, 3.741], [8.748, 4.347, 8.713], [5.517, 10.391, 1.051], [8.378, 1.898, 10.184], [5.743, 0.798, 7.628], [4.86, 2.412, 2.323], [3.782, 10.229, 3.255], [2.717, 9.05, 5.935], [2.3, 1.548, 3.224], [1.96, 9.38, 8.6]], "O": [[7.876, 6.992, 8.5], [0.374, 2.52, 0.705], [1.306, 5.143, 0.079], [7.34, 9.669, 9.414], [6.609, 8.912, 7.048], [6.121, 5.127, 6.991], [9.314, 4.216, 1.857], [6.252, 10.095, 3.765], [3.436, 6.837, 1.356], [2.527, 4.068, 2.655], [10.537, 6.472, 8.655], [2.233, 6.087, 6.09], [8.635, 2.418, 6.59], [0.581, 8.118, 0.315], [4.274, 7.733, 7.333], [2.826, 0.916, 6.874], [9.284, 8.72, 7.268]], "Si": [[6.667, 5.862, 5.682], [9.778, 10.398, 1.614], [10.018, 1.637, 9.929], [4.401, 6.865, 3.086], [2.238, 10.488, 2.443], [2.199, 7.584, 5.241], [1.867, 10.124, 6.955], [6.348, 5.331, 3.478], [6.158, 9.897, 8.387], [10.025, 2.753, 2.083], [4.046, 1.453, 3.476], [7.738, 3.326, 9.664], [5.204, 9.632, 2.534], [9.705, 3.339, 7.537], [1.478, 4.612, 6.487], [4.103, 3.876, 1.997], [9.038, 6.005, 9.102], [1.416, 5.854, 9.16], [3.429, 8.355, 8.57], [10.115, 9.112, 5.946], [1.261, 9.565, 10.227], [3.878, 6.135, 10.533], [5.644, 4.502, 10.197], [1.762, 3.043, 3.792], [3.397, 2.302, 6.181], [4.908, 2.007, 8.56], [4.145, 10.516, 10.524], [10.473, 8.582, 3.642], [9.691, 7.727, 1.113], [7.924, 7.878, 7.132], [8.182, 5.262, 1.328]], "Y": [[4.086, 5.609, 7.549], [9.754, 1.232, 4.879], [4.742, 9.97, 5.694], [9.362, 5.286, 4.457], [6.898, 1.555, 1.401], [6.614, 8.168, 0.189], [2.124, 2.999, 9.7], [7.458, 8.181, 3.697], [1.566, 6.109, 2.09], [6.414, 2.913, 6.369]]}}, "run_times": ["melt and quench on the learned potential PET-MAD-S 1.6 (with VASP's single points, to correct its pressure), 6 runs (98 to 103 atoms): 7,266 to 7,664 s each on 4 vCPUs (AMD EPYC).", "r²SCAN+rVV10 relaxation in VASP, 6 runs (98 to 103 atoms): 281 to 465 s each on 16 vCPUs (AMD EPYC).", "r²SCAN response to a field in VASP, 4 runs (98 to 101 atoms): 688 to 1,427 s each on 16 vCPUs (AMD EPYC, Intel Xeon).", "r²SCAN+rVV10 force constants in VASP, 4 runs (98 to 101 atoms): 373 to 849 s each on 16 vCPUs (AMD EPYC, Intel Xeon).", "r²SCAN+rVV10 elastic constants in VASP, 6 runs (98 to 103 atoms): 628 to 1,081 s each on 16 vCPUs (AMD EPYC, Intel Xeon).", "HSE06 levels in VASP, 4 runs (98 to 101 atoms): 132 to 226 s each on 16 vCPUs (AMD EPYC, Intel Xeon).", "r²SCAN optical spectrum in VASP, 4 runs (98 to 101 atoms): 661 to 890 s each on 16 vCPUs (AMD EPYC)."]}